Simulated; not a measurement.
{"formula": "SrFeRhSi2", "space_group": "I-4m2", "property": "magnetic ordering temperature, exchange couplings and magnons", "method": {"name": "r²SCAN linear response, with a classical Monte Carlo", "program": "The DFT code and UppASD 6.0.2"}, "notes": ["The spins are turned slightly, with all the electrons free to relax, and the energy is mapped on E = −Σ J e·e over pairs of unit vectors, so a positive J favours parallel spins.", "The Curie–Weiss temperature is much rougher than an ordering temperature, and can have the wrong sign where couplings compete.", "A coupling's neighbours are the number of such pairs that an atom of its first site has, on average.", "The remaining notes are on the crystal's structure and ground state.", "r²SCAN puts the magnetic metals Cr, Fe and Co too low in energy beside many of their compounds, so one that has been made can seem unstable, most of all where that element is among its competing phases.", "r²SCAN can give a metal moments that are too large, or that the real one lacks, and can choose the wrong order."], "caution": "Some of these results are doubtful; see the notes after them.", "values": {"neel_temperature_K": 225, "mean_field_temperature_K": 439, "curie_weiss_temperature_K": -685, "model_keeps_the_order": true, "magnon_bandwidth_meV": 197, "fastest_magnon_speed_km_per_s": 110, "slowest_magnon_speed_km_per_s": 59, "mean_spins_with_what_they_induce_μB": {"Fe": 1.71}, "chief_couplings": [{"pair": "Fe–Fe", "distance_Å": 4.1, "neighbours": 2, "spins": "opposed", "J_meV": -20.7}, {"pair": "Fe–Fe", "distance_Å": 4.1, "neighbours": 2, "spins": "parallel", "J_meV": -4.8}, {"pair": "Fe–Fe", "distance_Å": 5.8, "neighbours": 4, "spins": "opposed", "J_meV": -31.0}, {"pair": "Fe–Fe", "distance_Å": 6.0, "neighbours": 4, "spins": "opposed", "J_meV": -0.6}, {"pair": "Fe–Fe", "distance_Å": 6.0, "neighbours": 4, "spins": "parallel", "J_meV": 0.3}, {"pair": "Fe–Fe", "distance_Å": 8.2, "neighbours": 2, "spins": "parallel", "J_meV": -5.8}, {"pair": "Fe–Fe", "distance_Å": 8.2, "neighbours": 2, "spins": "parallel", "J_meV": -0.8}, {"pair": "Fe–Fe", "distance_Å": 8.34, "neighbours": 4, "spins": "parallel", "J_meV": 1.7}, {"pair": "Fe–Fe", "distance_Å": 8.34, "neighbours": 4, "spins": "opposed", "J_meV": -1.1}, {"pair": "Fe–Fe", "distance_Å": 8.34, "neighbours": 8, "spins": "half opposed", "J_meV": -0.3}, {"pair": "Fe–Fe", "distance_Å": 9.17, "neighbours": 4, "spins": "opposed", "J_meV": 2.4}, {"pair": "Fe–Fe", "distance_Å": 9.17, "neighbours": 4, "spins": "parallel", "J_meV": 1.0}]}, "structure": {"cell": {"a": 4.099, "c": 10.509}, "sites": [["Sr", "2a", 0, 0, 0], ["Fe", "2c", 0, 0.5, 0.25], ["Rh", "2d", 0, 0.5, 0.75], ["Si", "4e", 0, 0, 0.362]], "relaxed_in": "r²SCAN", "starting_structure": "a calculated one, made by putting other elements into a structure from the Materials Project or the Crystallography Open Database and relaxing it with the learned potential PET-OMat"}, "ground_state": {"method": "r²SCAN", "program": "dft", "energy_above_hull_meV_per_atom": 70, "magnetic_order": "antiferromagnetic"}, "notes_on_the_results": {"notes": ["In this calculation it is a metal.", "All of one atom's couplings add up to: Fe +152 meV. In such a sum each counts as positive where it favours this order. The model fades them out between 12 and 24 Å, and each sum is of the faded ones, though the chief couplings are given whole. Pairs that the crystal's symmetry relates have different couplings in this order, which no Heisenberg model on a rigid lattice would give. One cause may be that the order strains the cell, so that the pairs' lengths differ from those listed by up to 0.05 Å. The couplings are therefore averaged for all but the magnons, and then add up to: Fe +113 meV. In the model, parallel spins lie 145 meV per spin above this order, with the structure held.", "In the model this order is stable against every small turn, so no spiral, canting or other order lies lower.", "Couplings that oppose this order cancel 33% of those that favour it. The Monte Carlo's figure is sensitive to errors in that share.", "The magnons are from linear spin-wave theory without anisotropy. The higher magnons would be broadened by the electrons' spin flips.", "The response is on a k-mesh of 576 points, with a smearing of 0.1 eV.", "A metal's distant couplings converge slowly. In our test on 142 metals of up to 16 atoms, by the force theorem, a k-mesh 1.5 times as fine, with the couplings faded out by 36 Å, changed the mean-field temperature by a median 1%. It changed those stiffnesses and magnon speeds that we would give as values by a median 3%, and one in ten by over 14%, and it reversed the order's stability against small turns in 9 of the metals.", "The remaining notes are on the crystal's structure and ground state.", "In its magnetic order, a distortion strains the crystal by up to 0.6% and shifts atoms by up to 0.02 Å, which is averaged out in the structure that is given."]}, "run_times": {"this_property": ["r²SCAN single point (10 atoms, 100 k-points, spin-polarised, light settings): 16 s on 4 vCPUs (AMD EPYC).", "r²SCAN single point with exchange couplings (10 atoms, 576 k-points, spin-polarised): 5.5 min on 16 vCPUs (Intel Xeon).", "UppASD, classical Heisenberg Monte Carlo temperature scan with the model's ground state and spin waves (2 spins and 668 couplings per cell, supercells of some thousands of spins): 4.8 min on 2 vCPUs (AMD EPYC).", "Together these used 99 vCPU-minutes."]}}